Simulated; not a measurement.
{"material": "A free film of polar orthorhombic (Pca2₁) Hf0.5Zr0.5O2 with (111) faces, 5 layers of cations thick, at its crystal's own lattice, with 1 × (3 O replaced by 2 N) on each face of the cell", "series": ["A free film of polar orthorhombic (Pca2₁) Hf0.5Zr0.5O2 with (111) faces, 5 layers of cations thick, at its crystal's own lattice, with both faces ended alike. What changes is the ending.", "A free film of a compound in the phase polar orthorhombic (Pca2₁) with (111) faces, 5 layers of cations thick, at its crystal's own lattice, with 1 × (3 O replaced by 2 N) on each face of the cell. What changes is the compound.", "A free film of Hf0.5Zr0.5O2 with faces that come from the fluorite cube's {111}, 5 layers of cations thick, at its crystal's own lattice, with 1 × (3 O replaced by 2 N) on each face of the cell. What changes is the phase and its face."], "method": "Plane-wave PAW DFT in VASP 6.6.1, with static nuclei and a 600 eV cutoff, on a neutral periodic film of Zr10Hf10O34N4 with 14 Å of vacuum and a dipole correction. It was cut from the crystal's r²SCAN+rVV10 structure (indexed on a cell of 5.248, 5.039 and 5.061 Å at 90.0°, 90.2° and 90.0°), with a face of 7.142 × 7.275 Å at 60.9°. Hf and Zr fill alternate planes, which cross the film. Energies are on a 1×2 k-mesh that is shifted off Γ. Levels are on a 2×2 one with Γ, which can miss a band's edge, and so are HSE06's energies, as differences from r²SCAN+rVV10's. One-shot HSE06 is HSE06's energy and levels on r²SCAN+rVV10's orbitals, without self-consistency. There is no vibrational energy, substrate or electrode. The learned potential PET-MAD, with an electrostatic term of ours, relaxed 1865 arrangements of a face on 1 cut of the crystal, with the inside held, and then 48 whole films. It also relaxed 10 starts made from the forms that like films take at another thickness or strain, in a smaller cell or in a like compound, or from its own with Hf and Zr exchanged. With steps from PET-MAD, r²SCAN+rVV10 relaxed 4 structures, and this is the lowest that keeps the phase. The others ended +0.05, +0.16 and +0.63 eV from it. No larger cell was searched, and no other phase unless this film or a like one fell into it. Every atom was free, with no symmetry. The other functionals' values are single points on that structure and on its crystal's. By our own marks, a film keeps its phase if at most a twentieth of its middle layers' bonds break, as few are new, and as vectors they lie within 0.35 Å of the crystal's on average. A bond that moves by over 1.2 Å counts as broken.", "known_errors": ["We have no measured energy for this sort of ending.", "The crystals' ionisation energies in HSE06, one-shot or self-consistent, against 9 from photoemission on oxides and GaN: 7% off on average (our mark is 10%), and 3 are too large in size; the changes between them are 71% off (mark 50%), and 24 of 27 go the right way. This missed our marks.", "A search with twice the effort, from another seed, found a lower form, by over 0.02 J/m², in 3 of 34 films with an ending or moved ions that keep their phase. The largest gain was 0.09 J/m², or 8% of their mean surface energy.", "The records give the forms so found, but a film with no such start may have missed as much.", "In PBEsol, Quantum ESPRESSO's energies for each area differ from VASP's by 1.1% on average, in 82 of our bare films.", "On average over the 306 of our bare Hf0.5Zr0.5O2 films that had both, one-shot HSE06 differs from self-consistent HSE06 by 0.2% in the energy for each area, +0.05 eV (+0.6%) in the ionisation energy and +0.13 eV (+2.4%) in the gap."], "doubts": ["Some of these results are doubtful; see the notes after them."], "thickness_at_the_crystal's_density_nm": 1.47, "r²SCAN+rVV10_phase": "Of the 53 bonds that its middle has as cut, it has broken 0, and it has made 0 new. As vectors they lie 0.16 Å from the crystal's. The coordination there is 6.5. So it keeps its phase.", "energies": {"about": "The film's energy over that of its crystal and the gases, for the area of its two faces, so it's their mean. The cell takes up 4 NH3 and gives off 6 H2O, as free molecules at 0 K.", "excess_energy_J_per_m2": {"r²SCAN+rVV10": 3.446, "r²SCAN": 3.161, "PBEsol": 2.907, "LDA": 3.293, "one-shot HSE06": 2.877, "spread_as_percent_of_the_main_value": 17}, "the_compound's_usual_phase": "monoclinic (P2₁/c)", "the_film's_energy_over_that_phase's_crystal_and_the_gases_meV_per_cation": {"r²SCAN+rVV10": 1015.0, "r²SCAN": 950.1, "PBEsol": 878.7, "LDA": 976.1, "one-shot HSE06": 881.1}, "its_own_crystal's_part_of_that_meV_per_cation": {"r²SCAN+rVV10": 38.7, "r²SCAN": 54.6, "PBEsol": 55.2, "LDA": 43.3, "one-shot HSE06": 66.1}, "coverage": "2.20 × (3 O replaced by 2 N) per nm²", "energy_of_the_change_from_the_bare_film_eV": {"for": "each (3 O replaced by 2 N)", "r²SCAN+rVV10": 5.054, "r²SCAN": 4.95, "PBEsol": 4.41, "LDA": 4.822, "one-shot HSE06": 4.48, "methods_agree_on_the_sign": "yes"}}, "r²SCAN+rVV10_stress": {"about": "The film's stress beyond its crystal's, as the mean of its two faces. It's positive where a face would shrink, and x is along the cell's first axis.", "excess_stress_N_per_m": {"xx": 3.74, "yy": 1.45, "xy": -0.12}}, "r²SCAN+rVV10_polarisation": {"the_crystal's_bound_charge_by_formal_charges": "0.87 e on each face of the cell (31 μC/cm²), positive on the bottom", "cations'_mean_shift_against_the_anions_along_x_y_and_the_normal_A": {"in_the_crystal": [0.204, -0.127, -0.16], "in_the_film's_middle": [0.199, -0.093, -0.047]}, "about_that_shift": "The film's is the crystal's, plus the mean change in each middle cation's offset from the centre of the 8 anions that are its nearest in the unstrained crystal. ", "that_shift_in_the_middle_along_the_crystal's_as_percent_of_it": 72}, "levels_eV": {"the_top's_vacuum_over_the_bottom's": {"r²SCAN+rVV10": 1.29, "r²SCAN": 1.29, "PBEsol": 1.17, "LDA": 1.16}, "about_the_edges": "Against the vacuum beside each face. The film's own edges are its last filled and first empty levels, wherever in the film they lie. The crystal's edges are those of the bulk, placed by the mean potential at the middle layers' cations, so they leave out surface states and confinement.", "the_film's_own_edges": {"r²SCAN+rVV10": {"top": {"ionisation_energy": 6.08, "electron_affinity": 3.32}, "bottom": {"ionisation_energy": 4.79, "electron_affinity": 2.03}, "gap": 2.76}, "one-shot HSE06": {"top": {"ionisation_energy": 6.67, "electron_affinity": 2.92}, "bottom": {"ionisation_energy": 5.38, "electron_affinity": 1.63}, "gap": 3.75}}, "the_crystal's_edges": {"r²SCAN+rVV10": {"top": {"ionisation_energy": 7.2, "electron_affinity": 2.65}, "bottom": {"ionisation_energy": 5.91, "electron_affinity": 1.36}, "gap": 4.55}, "one-shot HSE06": {"top": {"ionisation_energy": 7.95, "electron_affinity": 2.17}, "bottom": {"ionisation_energy": 6.66, "electron_affinity": 0.88}, "gap": 5.78}}, "change_in_the_crystal's_ionisation_energy_from_the_bare_film_as_the_faces'_mean": {"r²SCAN+rVV10": -0.75, "one-shot HSE06": -0.75, "methods_agree_on_the_sign": "yes"}}, "r²SCAN+rVV10_structure": {"about": "Coordinations are Hoppe's effective ones, with their weighted bond lengths. An anion's charge is Bader's, with its hydrogens'. A face's anions are those down to 1.2 Å under its outer layer of cations.", "space_group_within_0.05_A": "P1", "its_cut_leaves_two_like_faces": false, "the_crystal": {"coordination": 6.8, "bond_A": 2.139, "bader_charge_e": 2.67, "anions": ["4 O on 3 cations at 2.11 Å, -1.33 e", "4 O on 4 cations at 2.18 Å, -1.35 e"]}, "layers_of_cations_from_the_top": {"coordination": [5.5, 6.5, 6.5, 6.4, 5.3], "bond_A": [2.119, 2.152, 2.125, 2.153, 2.09], "bader_charge_e": [2.58, 2.63, 2.67, 2.61, 2.58]}, "spacings_between_them_A": [2.864, 2.976, 2.997, 2.85], "their_changes_from_the_crystal's_percent": [-2.9, 0.9, 1.6, -3.4], "each_face's_anions_and_any_foreign_ones_inside": {"top": ["1 N on 4 cations at 2.15 Å, -1.71 e", "1 O on 2 cations at 2.00 Å, -1.31 e", "3 O on 3 cations at 2.20 Å, -1.35 e", "2 O on 4 cations at 2.16 Å, -1.35 e"], "bottom": ["1 O on 2 cations at 1.99 Å, -1.29 e", "4 O on 3 cations at 2.17 Å, -1.36 e", "2 O on 4 cations at 2.15 Å, -1.34 e"], "inside": ["3 N on 4 cations at 2.16 Å, -1.67 e"]}, "cell_A": [[7.142, 0.0, 0.0], [3.541, 6.355, 0.0], [0.0, 0.0, 27.4]], "fractional_positions": {"O": "0.7957 0.3712 0.7447; 0.2312 0.4834 0.7405; 0.8252 0.8580 0.7348; 0.2580 0.8733 0.7313; 0.6370 0.6927 0.6895; 0.1197 0.2260 0.6844; 0.9656 0.9692 0.6439; 0.3964 0.6251 0.6379; 0.9721 0.5738 0.6372; 0.7982 0.3488 0.6038; 0.3253 0.3653 0.5827; 0.7870 0.8729 0.5714; 0.1798 0.9563 0.5658; 0.5772 0.6511 0.5396; 0.0611 0.3350 0.5285; 0.6388 0.2331 0.5219; 0.1298 0.6834 0.5192; 0.4594 0.0266 0.4919; 0.9897 0.0473 0.4719; 0.8367 0.6404 0.4621; 0.4419 0.5641 0.4620; 0.2497 0.3416 0.4305; 0.7373 0.9951 0.4167; 0.7931 0.3698 0.4159; 0.2884 0.9126 0.4103; 0.1098 0.7086 0.3649; 0.5299 0.3040 0.3601; 0.8939 0.0580 0.3136; 0.4291 0.6017 0.3068; 0.4801 0.0615 0.3012; 0.2561 0.4202 0.2619; 0.7809 0.4065 0.2612; 0.2515 0.9230 0.2554; 0.8515 0.7593 0.2553", "Hf": "0.9503 0.5329 0.7150; 0.9334 0.0586 0.7142; 0.6426 0.1692 0.6116; 0.6509 0.6848 0.6110; 0.3197 0.3632 0.5022; 0.3050 0.8576 0.4981; 0.9635 0.5396 0.3941; 0.9651 0.0662 0.3904; 0.5768 0.2898 0.2892; 0.5988 0.7489 0.2834", "Zr": "0.4666 0.5321 0.7130; 0.4583 0.0194 0.7021; 0.1368 0.2197 0.6060; 0.1293 0.7131 0.5976; 0.7871 0.3979 0.4957; 0.7989 0.9108 0.4957; 0.4724 0.5906 0.3878; 0.4491 0.0724 0.3819; 0.1021 0.7574 0.2863; 0.1109 0.2358 0.2792", "N": "0.5911 0.2251 0.6854; 0.4586 0.0034 0.6292; 0.6574 0.7216 0.3576; 0.1016 0.2583 0.3512"}}, "notes_on_the_results": {"doubts": ["By formal charges, the crystal's polarisation and any moved ions leave over 11 μC/cm² on each face. So its energy and stress include those of the field and the changed polarisation throughout it, and aren't its faces' own."]}, "run_times": ["a crystal's r²SCAN+rVV10 relaxation in VASP, with steps from PET-MAD, 5 runs (12 to 24 atoms): 246 to 776 s each on 16 vCPUs (AMD EPYC, Intel Xeon).", "a search of the faces with the learned potential PET-MAD, 5 runs (58 to 60 atoms): 336 to 1,578 s each on 16 vCPUs (AMD EPYC).", "a film's r²SCAN+rVV10 relaxation in VASP, with steps from PET-MAD, 7 runs (58 to 60 atoms): 706 to 950 s each on 16 vCPUs (AMD EPYC, Intel Xeon).", "relaxations with the learned potential PET-MAD, 3 runs (58 to 60 atoms): 47 to 122 s each on 8 vCPUs (AMD EPYC, Intel Xeon).", "a film's single points in VASP, in r²SCAN+rVV10, r²SCAN, PBEsol and the LDA, with Bader's charges by critic2, 2 runs (58 to 60 atoms): 932 to 1,193 s each on 16 vCPUs (AMD EPYC).", "a film's one-shot HSE06 single point in VASP, after one in r²SCAN+rVV10, 2 runs (58 to 60 atoms): 1,183 to 1,890 s each on 16 vCPUs (AMD EPYC, Intel Xeon).", "a crystal's single points in VASP, in r²SCAN+rVV10, r²SCAN, PBEsol and the LDA, with Bader's charges by critic2 (12 atoms): 248 s on 8 vCPUs (AMD EPYC).", "a crystal's one-shot HSE06 single point in VASP, after one in r²SCAN+rVV10, 3 runs (12 atoms): 174 to 248 s each on 8 vCPUs (AMD EPYC).", "a crystal's single points in VASP, in r²SCAN+rVV10, r²SCAN, PBEsol and the LDA, with Bader's charges by critic2, 2 runs (12 atoms): 169 to 322 s each on 16 vCPUs (AMD EPYC).", "a molecule's r²SCAN+rVV10 relaxation in VASP, and its single points in the other functionals, 2 runs (3 to 4 atoms): 344 to 457 s each on 16 vCPUs (AMD EPYC, Intel Xeon)."]}